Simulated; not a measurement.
{"material": "amorphous SiO₂/largely crystalline HfO₂ with an oxide layer of 75% P and 25% Ba", "family": "dipole layers between amorphous silica and largely crystalline hafnia", "design": {"dopant": "P", "codopant": "Ba", "share": 25}, "added_cations_1e14_per_cm2": {"Ba": 1.81, "P": 5.44}, "method": "Learned potentials made this structure. NEP89 quenched the two films, and PET-MAD relaxed them, and then, with every mass set to 25 u, melted the middle of the stack at 5000 K, held it at 3200 K for 4.5 ps, cooled it to 1400 K in 9 ps and then to 100 K, and relaxed it. r²SCAN at 500 eV (PAW, Γ point, dipole correction) then relaxed it for up to 12 steps, towards 0.12 eV/Å. Atoms tagged 0 stayed where the potentials put them, and those tagged 2 moved as one body. The undoped stacks' and crystalline oxides' values were calculated beforehand in the DFT code, with the same PAW files. A threshold shift is the vacuum step of a blank, which is the same stack with a layer of HfO₂, less this stack's. In trials with P alone, no chain of bonds joined the silica to the hafnia in 3 of 16 cells. The shift of such a cell is that of two separate faces with the oxide between them, and not of a bonded gate stack.", "check_against_measurements": "This method missed its check: for six elements, differences between mean shifts were 0.32 V off, where 0.25 was allowed and predicting no change gives 0.44. That supports a large change's direction, and not its size. The other quantities are unchecked. No measured shift was compared for Ba. No measured shift was compared for P.", "limits": "There is no silicon channel, gate metal or fixed charge, and the layer was put at the interface by hand. The potentials have no explicit long-range electrostatics. PET-MAD's energies favour large dipoles more than r²SCAN's do, so it probably exaggerates differences between layers. The slab's free faces can set its gap. The melt's height is fixed by an assumed volume for each oxide, which the added thickness mostly repeats.", "note": "This is one small glass. Its step scatters from glass to glass by 0.6 to 1.2 V, depending on the layer, so only the mean of many is a prediction. A state's shares are as the DFT code divides it among the atoms, and another division would give other shares.", "zero_of_the_shifts": "The blank only adds HfO₂ to HfO₂, which should shift nothing, yet its vacuum step lies 0.26 ± 0.05 V from that of the stack with no layer, for an unknown cause. So the zero of these shifts is unsure by about that much, and those from the blank were mostly more negative than the measured ones.", "threshold_shift_of_all_cells_V": {"mean": -0.817, "standard_error": 0.097, "cells": 127, "mean_from_the_stack_with_no_layer": -0.553}, "r2SCAN": {"vacuum_step_hafnia_less_silica_eV": -1.024, "slab_gap_eV": 4.465, "highest_filled_state_shares": {"O": 0.96, "Si": 0.0, "Hf": 0.04, "P": 0.0, "Ba": 0.0}, "lowest_empty_state_shares": {"O": 0.44, "Si": 0.0, "Hf": 0.55, "P": 0.0, "Ba": 0.0}, "threshold_shift_V": -0.121, "largest_force_left_eV_per_angstrom": 0.079, "dopants": {"Ba": {"effective_coordination_number": 5.82, "oxygen_bond_angstrom": 2.765, "share_of_its_oxygens_on_Si": 0.1, "share_of_its_oxygens_on_Hf": 0.6}, "P": {"effective_coordination_number": 3.88, "oxygen_bond_angstrom": 1.538, "share_of_its_oxygens_on_Si": 0.09, "share_of_its_oxygens_on_Hf": 0.59}}, "Si_O_Si_bridges": 46, "oxygens_on_one_Si": 4, "O_O_bonds": 0}, "structure_from_the_learned_potentials": {"cell_angstrom": [10.5, 10.5, 30.0], "elements": "O O O O O O O O O Si O O Si Si O Si Si Si O O O O O O O Si O O O O O Si O O O O O O O O O O Si Si Si O Si O O O Si O O O Si Si O O Si Si Si O Si O Si Si O O Si O Si Si O Hf O O Hf Hf Hf O O Hf Hf O O O O Hf O O O O Hf Hf Hf Hf Hf O O O O Hf Hf O O O Hf O Hf O O O Hf Hf O O Hf O O Hf O Hf O O O Hf Hf O O O O O O Hf O O O O O O O O O O O P P O O O O O O P O O O O O Ba O O O P O P O P Ba", "tags": "0110111011010100010100100010011100100001110011011111110100010000010011112111221212211112112211111122211222221222112122222212122111112212221211111111111111111111111111111", "positions_angstrom": [[2.528, 2.356, 7.668], [2.864, 8.167, 10.782], [8.914, 1.539, 14.738], [9.384, 2.866, 5.395], [2.562, 2.79, 12.066], [0.596, 4.712, 11.969], [10.382, 0.185, 13.012], [5.701, 1.542, 8.053], [4.157, 2.268, 10.082], [1.599, 7.959, 9.805], [9.777, 0.232, 5.664], [0.711, 6.77, 10.414], [1.121, 2.605, 8.442], [9.712, 1.668, 13.387], [4.651, 5.591, 5.125], [5.046, 5.304, 8.279], [5.757, 1.38, 6.44], [9.698, 9.734, 9.702], [10.267, 6.33, 7.48], [8.729, 2.142, 12.191], [6.161, 8.542, 7.782], [0.676, 4.146, 8.285], [4.684, 9.271, 12.477], [8.3, 8.687, 6.113], [2.06, 7.514, 8.266], [2.782, 2.344, 6.049], [3.032, 0.254, 11.109], [6.246, 7.569, 5.34], [6.214, 5.723, 7.247], [8.951, 8.676, 10.656], [0.778, 9.37, 9.833], [10.188, 5.717, 11.063], [2.756, 3.814, 5.361], [6.211, 10.37, 5.966], [6.81, 2.091, 10.353], [10.495, 1.789, 7.6], [9.468, 9.701, 8.119], [2.093, 6.323, 5.956], [4.251, 1.66, 5.827], [5.054, 9.201, 9.952], [1.425, 2.057, 9.927], [6.984, 7.257, 10.01], [6.706, 8.83, 6.286], [8.045, 3.649, 5.981], [3.881, 9.377, 11.076], [7.037, 0.11, 12.038], [3.29, 5.213, 5.944], [0.393, 8.193, 13.217], [0.425, 2.689, 13.587], [4.721, 6.656, 9.112], [2.798, 1.816, 10.786], [5.64, 4.065, 9.109], [9.032, 0.626, 10.189], [8.918, 6.372, 11.845], [1.117, 7.121, 6.994], [7.88, 1.215, 11.169], [1.428, 1.684, 5.4], [7.371, 4.934, 5.153], [9.78, 4.975, 8.246], [1.452, 3.658, 12.851], [6.162, 5.963, 5.642], [6.855, 2.518, 6.005], [9.676, 9.382, 6.548], [8.59, 4.231, 7.421], [10.389, 1.69, 5.968], [5.737, 7.923, 9.204], [3.717, 4.89, 7.474], [0.492, 8.458, 6.303], [6.263, 9.42, 12.835], [9.38, 5.059, 9.801], [5.584, 2.472, 9.375], [7.978, 7.554, 11.252], [3.529, 9.141, 24.875], [1.642, 1.696, 20.743], [6.996, 0.315, 21.106], [5.242, 10.155, 19.154], [1.78, 2.74, 24.445], [1.781, 7.99, 24.442], [10.416, 4.311, 19.568], [7.032, 6.7, 24.811], [5.489, 5.59, 19.022], [3.529, 5.326, 23.344], [5.28, 7.989, 24.443], [0.632, 9.68, 15.214], [9.2, 10.379, 16.756], [9.209, 8.83, 19.596], [6.912, 8.069, 20.438], [0.034, 0.076, 23.344], [10.319, 2.789, 20.963], [1.358, 3.013, 19.045], [0.028, 3.891, 24.868], [5.279, 9.456, 23.055], [0.691, 9.378, 19.735], [5.082, 1.219, 20.621], [5.546, 6.567, 20.714], [7.484, 9.644, 19.116], [6.68, 4.115, 18.607], [2.307, 8.171, 19.615], [0.031, 6.702, 24.811], [3.531, 1.451, 24.817], [1.781, 4.205, 23.053], [7.65, 0.191, 15.417], [2.561, 1.938, 17.841], [8.782, 9.46, 23.051], [1.782, 1.478, 22.863], [8.783, 6.731, 22.857], [8.78, 2.738, 24.438], [0.031, 9.143, 24.869], [8.4, 1.976, 20.637], [7.027, 3.889, 24.864], [5.277, 1.477, 22.857], [7.031, 1.45, 24.808], [8.874, 7.198, 20.838], [1.802, 6.625, 20.705], [5.28, 6.728, 22.859], [8.552, 0.811, 19.134], [5.278, 2.739, 24.438], [8.78, 4.208, 23.05], [8.786, 1.48, 22.855], [0.03, 5.325, 23.343], [1.783, 6.727, 22.86], [7.03, 0.073, 23.342], [8.586, 3.564, 19.151], [3.53, 3.892, 24.87], [9.08, 6.189, 19.079], [7.029, 5.325, 23.343], [3.53, 0.074, 23.348], [0.247, 7.947, 21.17], [7.15, 5.571, 21.228], [1.808, 0.506, 19.149], [3.622, 5.842, 21.2], [3.39, 0.454, 21.322], [1.783, 9.454, 23.051], [8.782, 7.992, 24.439], [0.262, 0.243, 21.191], [3.53, 6.7, 24.815], [0.03, 1.45, 24.814], [5.278, 4.206, 23.048], [1.342, 5.657, 19.028], [7.031, 9.141, 24.868], [6.456, 2.749, 20.188], [3.783, 2.244, 19.472], [10.428, 5.487, 21.223], [0.694, 9.259, 17.619], [6.636, 4.33, 14.79], [0.212, 10.306, 16.619], [8.61, 6.618, 17.62], [4.401, 3.214, 14.845], [2.572, 3.56, 16.465], [4.545, 8.648, 17.162], [8.824, 9.276, 14.346], [4.064, 0.649, 17.124], [6.343, 1.765, 15.117], [10.276, 9.347, 13.864], [7.71, 7.88, 17.669], [5.818, 3.31, 16.976], [7.015, 8.009, 12.484], [9.804, 6.723, 16.731], [2.303, 4.393, 14.066], [6.2, 6.895, 15.4], [6.503, 10.272, 17.186], [0.966, 1.117, 16.71], [6.291, 9.552, 14.436], [4.974, 10.02, 17.584], [7.658, 5.443, 17.243], [3.27, 4.224, 15.286], [3.827, 5.588, 15.592], [5.935, 3.185, 15.419], [2.007, 7.086, 17.002]]}, "structure_after_r2SCAN": {"cell_angstrom": [10.5, 10.5, 30.0], "elements": "O O O O O O O O O Si O O Si Si O Si Si Si O O O O O O O Si O O O O O Si O O O O O O O O O O Si Si Si O Si O O O Si O O O Si Si O O Si Si Si O Si O Si Si O O Si O Si Si O Hf O O Hf Hf Hf O O Hf Hf O O O O Hf O O O O Hf Hf Hf Hf Hf O O O O Hf Hf O O O Hf O Hf O O O Hf Hf O O Hf O O Hf O Hf O O O Hf Hf O O O O O O Hf O O O O O O O O O O O P P O O O O O O P O O O O O Ba O O O P O P O P Ba", "tags": "0110111011010100010100100010011100100001110011011111110100010000010011112111221212211112112211111122211222221222112122222212122111112212221211111111111111111111111111111", "positions_angstrom": [[2.528, 2.356, 7.668], [2.835, 8.203, 10.813], [8.688, 1.818, 14.682], [9.384, 2.866, 5.395], [2.516, 2.868, 12.09], [0.544, 4.755, 11.944], [10.218, 0.299, 13.152], [5.701, 1.542, 8.053], [4.162, 2.262, 10.12], [1.596, 7.985, 9.799], [9.777, 0.232, 5.664], [0.681, 6.819, 10.413], [1.121, 2.605, 8.442], [9.616, 1.83, 13.408], [4.651, 5.591, 5.125], [5.046, 5.304, 8.279], [5.757, 1.38, 6.44], [9.714, 9.775, 9.699], [10.267, 6.33, 7.48], [8.757, 2.275, 12.112], [6.161, 8.542, 7.782], [0.676, 4.146, 8.285], [4.739, 9.3, 12.412], [8.3, 8.687, 6.113], [2.06, 7.514, 8.266], [2.782, 2.344, 6.049], [2.998, 0.302, 11.189], [6.246, 7.569, 5.34], [6.214, 5.723, 7.247], [8.971, 8.737, 10.671], [0.796, 9.408, 9.807], [10.144, 5.77, 11.052], [2.756, 3.814, 5.361], [6.211, 10.37, 5.966], [6.838, 2.143, 10.3], [10.495, 1.789, 7.6], [9.468, 9.701, 8.119], [2.093, 6.323, 5.956], [4.251, 1.66, 5.827], [4.939, 9.272, 9.86], [1.432, 2.078, 9.932], [6.905, 7.408, 10.133], [6.706, 8.83, 6.286], [8.045, 3.649, 5.981], [3.852, 9.429, 11.068], [7.06, 0.226, 12.01], [3.29, 5.213, 5.944], [0.239, 8.364, 13.661], [0.383, 2.782, 13.637], [4.734, 6.663, 9.111], [2.782, 1.865, 10.832], [5.614, 4.067, 9.112], [9.071, 0.683, 10.167], [8.894, 6.444, 11.842], [1.117, 7.121, 6.994], [7.919, 1.303, 11.128], [1.428, 1.684, 5.4], [7.371, 4.934, 5.153], [9.78, 4.975, 8.246], [1.402, 3.748, 12.876], [6.162, 5.963, 5.642], [6.855, 2.518, 6.005], [9.676, 9.382, 6.548], [8.59, 4.231, 7.421], [10.389, 1.69, 5.968], [5.693, 7.975, 9.214], [3.717, 4.89, 7.474], [0.492, 8.458, 6.303], [6.282, 9.576, 12.853], [9.354, 5.098, 9.789], [5.57, 2.476, 9.373], [7.969, 7.672, 11.325], [3.271, 9.747, 25.097], [1.353, 2.241, 20.972], [6.742, 0.874, 21.337], [5.02, 10.684, 19.3], [1.522, 3.346, 24.667], [1.522, 8.595, 24.664], [10.167, 4.844, 19.783], [6.773, 7.306, 25.033], [5.256, 6.079, 19.246], [3.271, 5.931, 23.566], [5.022, 8.594, 24.665], [0.418, 10.102, 15.467], [8.924, 10.872, 16.913], [8.939, 9.353, 19.805], [6.628, 8.606, 20.581], [-0.225, 0.681, 23.566], [10.056, 3.338, 21.17], [1.182, 3.565, 19.295], [-0.231, 4.497, 25.09], [5.02, 10.061, 23.277], [0.422, 9.912, 19.965], [4.857, 1.749, 20.793], [5.285, 7.103, 20.916], [7.234, 10.124, 19.228], [6.432, 4.593, 18.818], [2.053, 8.731, 19.858], [-0.228, 7.307, 25.033], [3.273, 2.057, 25.039], [1.522, 4.81, 23.275], [7.42, 0.569, 15.509], [2.316, 2.426, 18.05], [8.524, 10.065, 23.273], [1.524, 2.084, 23.085], [8.525, 7.336, 23.079], [8.522, 3.344, 24.66], [-0.227, 9.748, 25.091], [8.15, 2.48, 20.829], [6.769, 4.495, 25.086], [5.018, 2.082, 23.079], [6.773, 2.055, 25.03], [8.597, 7.732, 21.045], [1.539, 7.176, 20.92], [5.022, 7.333, 23.082], [8.25, 1.322, 19.303], [5.02, 3.345, 24.66], [8.521, 4.814, 23.272], [8.527, 2.085, 23.077], [-0.229, 5.93, 23.565], [1.524, 7.332, 23.082], [6.772, 0.679, 23.564], [8.347, 4.076, 19.35], [3.272, 4.498, 25.093], [8.807, 6.698, 19.29], [6.771, 5.93, 23.565], [3.272, 0.68, 23.57], [-0.026, 8.49, 21.384], [6.906, 6.16, 21.455], [1.549, 1.045, 19.38], [3.361, 6.401, 21.419], [3.14, 1.084, 21.528], [1.525, 10.059, 23.273], [8.523, 8.597, 24.661], [-0.03, 0.809, 21.405], [3.272, 7.305, 25.037], [-0.228, 2.056, 25.037], [5.019, 4.812, 23.27], [1.082, 6.21, 19.241], [6.772, 9.746, 25.09], [6.232, 3.294, 20.436], [3.677, 2.749, 19.523], [10.165, 6.034, 21.432], [0.386, 9.747, 17.872], [6.365, 4.78, 15.002], [-0.056, 10.774, 16.833], [8.369, 7.091, 17.816], [4.188, 3.557, 15.092], [2.24, 3.948, 16.55], [4.255, 9.105, 17.381], [8.64, 9.55, 14.617], [3.772, 1.095, 17.267], [6.191, 2.21, 15.326], [10.094, 9.575, 14.157], [7.492, 8.372, 17.824], [5.612, 3.742, 17.192], [7.113, 8.187, 12.611], [9.576, 7.153, 16.946], [2.184, 4.58, 14.066], [5.87, 7.296, 15.656], [6.216, 10.687, 17.275], [0.684, 1.584, 16.925], [6.156, 9.897, 14.427], [4.702, 10.493, 17.743], [7.398, 5.93, 17.447], [3.009, 4.562, 15.392], [3.488, 5.959, 15.677], [5.718, 3.609, 15.639], [1.721, 7.562, 17.167]]}, "run_times": ["melt and quench of 2 cells with the learned potential PET-MAD, 64 runs (169 atoms): 2,009 to 7,471 s each on 4 vCPUs (AMD EPYC, Intel Xeon).", "r²SCAN relaxation, 128 runs (169 atoms): 152 to 1,384 s each on 16 vCPUs (AMD EPYC, Intel Xeon).", "HSE06 single point, 4 runs (169 atoms): 619 to 763 s each on 16 vCPUs (AMD EPYC)."]}